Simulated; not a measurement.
{"formula": "Yb2MgS4", "space_group": "Fd-3m", "property": "surface energy and band edges", "of": {"face": "(1 1 1)", "termination": "half a plane of Yb, with Mg at 0.79 Å beneath it as cut"}, "method": {"name": "r²SCAN on a slab", "program": "dft", "known_error": "Magnets with a gap are untested, and on ten faces of other crystals ionisation energies were on average 0.8 eV too low in r²SCAN and 0.4 eV off in HSE06, and up to 1.7 and 1.1 too low."}, "notes": ["The slab was started in the crystal's magnetic order, and no other was tried at the face.", "Its f electrons can settle in other orbitals than the crystal's, which isn't checked directly. In our tests that moved a metal's surface energy by about 0.1 J/m², and made an oxide's far too high.", "The band edges given are the crystal's own.", "The surface stress is rough: in our test on one face of a metal, it went from 0.8 to 1.9 N/m with the mesh and the thickness.", "The moments are sizes, for each element's outermost atoms, however deep those lie. Each is within a sphere whose radius is about 0.4 of its atom's shortest bond, so a change in that bond at the face changes the value by that alone.", "The cut leaves half of one plane on each side, and a face that ends in a whole plane can have very different values.", "The cut breaks 5.7 Yb–S (2.70 Å) and 3.8 Mg–S (2.47 Å) bonds per nm², for the two new faces together.", "The slab's atoms weren't shaken in DFT, so any distortion that orders the orbitals at the face may have been missed. In our tests with a U on six faces whose ions have a choice of orbitals, shaking lowered two surface energies, by 12 and 23%.", "The slab is bare and stoichiometric. A learned potential (PET-OMat) chose its cut and starting positions, from which r²SCAN relaxed it, with its middle held. A reconstruction may have been missed.", "The values leave out spin–orbit coupling.", "The remaining notes are on the crystal's structure and ground state.", "r²SCAN binds trivalent Yb too weakly, by about 0.6 eV for each Yb atom beyond its usual error, and divalent YbCl₂ by 0.4, in our tests against measurement. It also puts Yb's filled 4f levels too high, which narrows the gap of a compound of divalent Yb or closes it.", "Beside the open 4f shell of trivalent Ce, Eu or Yb, the gap in r²SCAN usually opens at the 4f levels, and was 4 to 8 times too narrow in our tests on five oxides.", "r²SCAN can choose the wrong magnetic order, or give one to a crystal that really has none."], "caution": "Some of these results are doubtful; see the notes after them.", "values": {"surface_energy_J_per_m2": 0.76, "ionisation_energy_eV": 5.02, "electron_affinity_eV": 4.92, "work_function_eV": 4.92, "gap_at_face_eV": 0.0, "tensile_surface_stress_averaged_over_directions_N_per_m": -0.1, "outer_atoms_move_out_from_slab_middle_A": {"Yb": -0.15}, "moment_within_spheres_of_topmost_atoms_μB": {"Yb": 0.44}, "their_moment_within_spheres_in_the_crystal_μB": {"Yb": 0.75}}, "structure": {"origin_choice": 2, "cell": {"a": 11.009}, "sites": [["Yb", "16c", 0, 0, 0], ["Mg", "8b", 0.375, 0.375, 0.375], ["S", "32e", 0.2453, 0.2453, 0.2453]], "relaxed_in": "r²SCAN", "starting_structure": "a measured one from the Crystallography Open Database", "slab": {"atoms": 84, "thickness_A": 19.1, "surface_cell": {"a": 7.78, "b": 13.48, "gamma": 90.0}}}, "ground_state": {"method": "r²SCAN", "program": "dft", "energy_above_hull_meV_per_atom": 57, "magnetic_order": "antiferromagnetic", "kind_of_order_is_decided_in_this_method": false}, "notes_on_the_results": {"notes": ["Relaxing moves Mg atoms by up to 1.4 Å, so the values are of a face that has rearranged, and may no longer end as it was cut.", "The slab has no gap. That may be because its faces have states of their own, but also because its d or f electrons have filled other orbitals than in the crystal, so all its values are doubtful.", "A calculation of the band edges in HSE06 failed.", "The surface stress isn't converged with thickness: a thinner slab gives -0.5 N/m.", "The remaining notes are on the crystal's structure and ground state.", "Learned potentials relaxed some other structures of this formula and put them higher, and DFT didn't calculate them, so one may still be lower.", "The magnetic order is undecided, since the states that were compared may fill their orbitals differently.", "The ground state's band edges weren't searched for again with spin–orbit coupling, so its gap with that may be too wide."]}, "run_times": {"this_property": ["The learned potential PET-OMat, first guess at the structure, which DFT may not use (28 atoms): 10 s on 4 vCPUs (AMD EPYC).", "The learned potential PET-OMat, screening and relaxations of candidate slabs, 4 runs: from 46 s (at most 96 atoms, 1 face) to 5.0 min (at most 170 atoms, 2 faces) on 16 vCPUs, summing to 12 min.", "r²SCAN single point, 19 runs (spin-polarised): from 62 s (28 atoms, 60 k-points) to 24 min (56 atoms, 35 k-points, cell with vacuum) on 16 vCPUs (Intel Xeon), summing to 2.4 h.", "r²SCAN single point, 7 runs (spin-polarised, cell with vacuum): from 10 min (84 atoms, 35 k-points) to 26 min (112 atoms, 28 k-points) on 32 vCPUs, summing to 2.3 h.", "r²SCAN relaxation in a fixed cell, 13 runs (spin-polarised, cell with vacuum): from 3.9 min (56 atoms, 6 k-points, 5 steps) to 39 min (84 atoms, 15 k-points, 8 steps) on 16 vCPUs, summing to 3.1 h.", "r²SCAN relaxation in a fixed cell, 2 runs (spin-polarised, cell with vacuum): 21 min (112 atoms, 15 k-points, 6 steps) and 34 min (84 atoms, 20 k-points, 19 steps) on 32 vCPUs (Intel Xeon).", "r²SCAN single point with band energies (112 atoms, 28 k-points, bands at 17 k-points, spin-polarised, cell with vacuum): 19 min on 32 vCPUs (Intel Xeon).", "r²SCAN single point with band energies (28 atoms, 18 k-points, bands at 1 k-point, spin-polarised): 38 s on 4 vCPUs (Intel Xeon).", "r²SCAN single point with band energies, 2 runs (spin-polarised): 17 s (28 atoms, 32 k-points, bands at 1 k-point) and 26 min (84 atoms, 35 k-points, bands at 14 k-points, cell with vacuum) on 16 vCPUs (Intel Xeon).", "HSE06 single point with band energies (28 atoms, 18 k-points, bands at 2 k-points, spin-polarised): 17 min on 32 vCPUs (AMD EPYC).", "HSE06 single point, with its SCF unconverged, 10 runs (56 atoms, 6 k-points, spin-polarised, cell with vacuum): 27 to 52 min each on 32 vCPUs (Intel Xeon), summing to 6.8 h.", "Together these used 437 vCPU-hours.", "These runs were for 5 cuts of its faces together."]}}